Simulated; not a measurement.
{"formula": "BaTaS3", "space_group": "P6_3/mmc", "property": "Bader charges", "method": {"name": "r²SCAN, with Bader's analysis of the density", "program": "our DFT code", "known_error": "In our tests on over 100 crystals, our DFT code's and VASP's mean charges of an element differed by 0.01 e in the median, and by about 0.3 e at most, in perchlorates, where our DFT code's match a calculation with all the electrons."}, "notes": ["A Bader charge is not an oxidation state: in a salt it's usually smaller, and in an alloy it also counts how the atoms share the space.", "Our own script averages the atoms' charges, and gives any maximum of the density on a bond between two like atoms of a non-metal or metalloid to those atoms.", "Electrons between the atoms, as in an electride, count as an atom's unless the density has a maximum there.", "The values leave out spin–orbit coupling."], "structure": {"cell": {"a": 6.924, "c": 5.7}, "sites": [["Ba", "2c", "1/3", "2/3", 0.25], ["Ta", "2a", 0, 0, 0], ["S", "6h", 0.8305, 0.661, 0.25]], "relaxed_in": "r²SCAN", "starting_structure": "a measured one from the Crystallography Open Database"}, "values": {"mean_charges_e": {"Ba": 1.57, "Ta": 1.93, "S": -1.17}, "mean_basin_volumes_Å3": {"Ba": 26.7, "Ta": 12.1, "S": 26.5}}, "ground_state": {"method": "r²SCAN", "program": "our DFT code", "energy_above_hull_meV_per_atom": 14, "magnetic_order": "none"}, "run_times": {"this_property": ["Our DFT code, r²SCAN single point with Bader charges (10 atoms, 441 k-points): 12 s on 4 vCPUs (AMD EPYC)."]}}